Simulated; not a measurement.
{"formula": "USi2", "space_group": "I4_1/amd", "property": "cell", "units": {"volume": "Å³ per atom", "a": "Å", "c": "Å"}, "notes": ["A calculated cell leaves out zero-point and thermal expansion, unless its method names them.", "The starting structure is a calculated one from the Materials Project, with 6 atoms in the primitive cell.", "Real samples usually lack some of their Si. This is the ideal structure, with none missing.", "Each ground state has the lowest of a few collinear magnetic orders, which needn't be the real crystal's.", "A method without structure_from relaxed the crystal itself. Its time sums all of its runs on this crystal, with any search of magnetic orders. A method with structure_from starts from that ground state, whose runs its time leaves out, and so does one with relaxed_again_from, which then relaxes the crystal by its own method. Runs on elements and free atoms, which many crystals share, are mostly left out too. Machines differ, so like runs' times can differ severalfold. K-points are counted before symmetry."], "calculated": {"learned potentials": [{"method": "MACE-MPA-0 (a learned potential that was trained on PBE), at its own relaxed structure and not DFT's", "program": "UPET 0.3.1; MACE 0.3.16; ASE 3.30", "calculation": "a look by learned potentials", "values": {"volume": 17.93}, "vCPU_hours": 0.22, "longest_run": "The learned potentials MACE-MPA-0, PET-OMat and PET-OMATPES, relaxation in each (6 atoms): 30 s on 4 vCPUs (AMD EPYC)", "time_is_shared_with": ["PET-OMATPES", "PET-OMat"]}, {"method": "PET-OMat (a learned potential that was trained on PBE), at its own relaxed structure and not DFT's", "program": "UPET 0.3.1; MACE 0.3.16; ASE 3.30", "calculation": "a look by learned potentials", "values": {"volume": 17.88}, "vCPU_hours": 0.22, "longest_run": "The learned potentials MACE-MPA-0, PET-OMat and PET-OMATPES, relaxation in each (6 atoms): 30 s on 4 vCPUs (AMD EPYC)", "time_is_shared_with": ["PET-OMATPES", "MACE-MPA-0"]}, {"method": "PET-OMATPES (a learned potential that was trained on r²SCAN), at its own relaxed structure and not DFT's", "program": "UPET 0.3.1; MACE 0.3.16; ASE 3.30", "calculation": "a look by learned potentials", "values": {"volume": 18.34}, "vCPU_hours": 0.22, "longest_run": "The learned potentials MACE-MPA-0, PET-OMat and PET-OMATPES, relaxation in each (6 atoms): 30 s on 4 vCPUs (AMD EPYC)", "time_is_shared_with": ["PET-OMat", "MACE-MPA-0"]}], "the local density approximation": [{"method": "LDA", "program": "our DFT code", "values": {"volume": 17.1, "a": 3.837, "c": 13.936}, "magnetic_order": "antiferromagnetic", "vCPU_hours": 0.36, "longest_run": "Our DFT code, LDA single point with band energies (6 atoms, 972 k-points, bands at 184 k-points, spin-polarised): 41 s on 4 vCPUs (AMD EPYC)"}], "GGAs": [{"method": "BLYP", "program": "our DFT code", "values": {"volume": 19.26, "a": 3.998, "c": 14.457}, "magnetic_order": "antiferromagnetic", "vCPU_hours": 0.41, "longest_run": "Our DFT code, BLYP single point with band energies (6 atoms, 800 k-points, bands at 172 k-points, spin-polarised): 38 s on 4 vCPUs (AMD EPYC)"}, {"method": "PBE", "program": "VASP 6.6.1", "values": {"volume": 17.99, "a": 3.901, "c": 14.185}, "magnetic_order": "antiferromagnetic"}, {"method": "PBE", "program": "our DFT code", "values": {"volume": 18.06, "a": 3.907, "c": 14.198}, "magnetic_order": "antiferromagnetic", "vCPU_hours": 0.45, "longest_run": "Our DFT code, PBE single point with band energies (6 atoms, 800 k-points, bands at 184 k-points, spin-polarised): 36 s on 4 vCPUs (AMD EPYC)"}, {"method": "PBEsol", "program": "our DFT code", "values": {"volume": 17.46, "a": 3.861, "c": 14.057}, "magnetic_order": "antiferromagnetic", "vCPU_hours": 0.36, "longest_run": "Our DFT code, PBEsol single point with band energies (6 atoms, 972 k-points, bands at 184 k-points, spin-polarised): 44 s on 4 vCPUs (AMD EPYC)"}, {"method": "revPBE", "program": "our DFT code", "values": {"volume": 18.36, "a": 3.929, "c": 14.265}, "magnetic_order": "antiferromagnetic", "vCPU_hours": 0.43, "longest_run": "Our DFT code, revPBE single point with band energies (6 atoms, 800 k-points, bands at 184 k-points, spin-polarised): 43 s on 4 vCPUs (AMD EPYC)"}, {"method": "RPBE", "program": "our DFT code", "values": {"volume": 18.48, "a": 3.938, "c": 14.298}, "magnetic_order": "antiferromagnetic", "vCPU_hours": 0.36, "longest_run": "Our DFT code, RPBE single point with band energies (6 atoms, 800 k-points, bands at 184 k-points, spin-polarised): 35 s on 4 vCPUs (AMD EPYC)"}], "GGAs with dispersion forces": [{"method": "BEEF-vdW", "program": "VASP 6.6.1", "values": {"volume": 18.26, "a": 3.928, "c": 14.202}, "magnetic_order": "antiferromagnetic"}, {"method": "optB86b-vdW", "program": "VASP 6.6.1", "values": {"volume": 17.87, "a": 3.89, "c": 14.172}, "magnetic_order": "antiferromagnetic"}, {"method": "optB88-vdW", "program": "VASP 6.6.1", "values": {"volume": 18.35, "a": 3.927, "c": 14.272}, "magnetic_order": "antiferromagnetic"}, {"method": "PBE+D3", "program": "our DFT code", "values": {"volume": 17.39, "a": 3.857, "c": 14.022}, "magnetic_order": "antiferromagnetic", "vCPU_hours": 0.57, "longest_run": "Our DFT code, PBE+D3 single point with band energies (6 atoms, 972 k-points, bands at 184 k-points, spin-polarised): 55 s on 4 vCPUs (AMD EPYC)"}, {"method": "rev-vdW-DF2", "program": "VASP 6.6.1", "values": {"volume": 17.88, "a": 3.89, "c": 14.173}, "magnetic_order": "antiferromagnetic"}, {"method": "revPBE+D3", "program": "our DFT code", "values": {"volume": 17.05, "a": 3.831, "c": 13.939}, "magnetic_order": "antiferromagnetic", "vCPU_hours": 0.46, "longest_run": "Our DFT code, revPBE+D3 relaxation (6 atoms, 400 k-points, spin-polarised, 5 steps): 59 s on 4 vCPUs (AMD EPYC)"}, {"method": "rVV10", "program": "VASP 6.6.1", "values": {"volume": 18.38, "a": 3.932, "c": 14.267}, "magnetic_order": "antiferromagnetic"}, {"method": "vdW-DF-cx", "program": "VASP 6.6.1", "values": {"volume": 17.68, "a": 3.876, "c": 14.118}, "magnetic_order": "antiferromagnetic"}, {"method": "vdW-DF2", "program": "VASP 6.6.1", "values": {"volume": 19.94, "a": 4.055, "c": 14.547}, "magnetic_order": "antiferromagnetic"}, {"method": "vdW-DF3-opt2", "program": "VASP 6.6.1", "values": {"volume": 17.84, "a": 3.887, "c": 14.169}, "magnetic_order": "antiferromagnetic"}], "meta-GGAs": [{"method": "LAK", "program": "VASP 6.6.1", "values": {"volume": 19.06, "a": 4.032, "c": 14.069}, "magnetic_order": "antiferromagnetic"}, {"method": "OFR2", "program": "VASP 6.6.1", "values": {"volume": 18.14, "a": 3.934, "c": 14.06}, "magnetic_order": "antiferromagnetic"}, {"method": "revTPSS", "program": "VASP 6.6.1", "values": {"volume": 17.47, "a": 3.862, "c": 14.059}, "magnetic_order": "antiferromagnetic"}, {"method": "r²SCAN", "program": "our DFT code", "values": {"volume": 18.71, "a": 3.949, "c": 14.396}, "magnetic_order": "antiferromagnetic, undecided", "vCPU_hours": 13, "longest_run": "Our DFT code, r²SCAN relaxation (24 atoms, 96 k-points, spin-polarised, 8 steps): 6.2 min on 16 vCPUs (AMD EPYC)"}, {"method": "r²SCAN", "program": "VASP 6.6.1", "values": {"volume": 18.53, "a": 3.969, "c": 14.112}, "magnetic_order": "antiferromagnetic"}, {"method": "r²SCAN+D3", "program": "our DFT code", "values": {"volume": 18.36, "a": 3.921, "c": 14.327}, "magnetic_order": "ferromagnetic, undecided", "vCPU_hours": 11, "longest_run": "Our DFT code, r²SCAN+D3 relaxation (12 atoms, 180 k-points, spin-polarised, 12 steps): 12 min on 16 vCPUs (AMD EPYC)"}, {"method": "r²SCAN+D4", "program": "our DFT code", "values": {"volume": 18.48, "a": 3.931, "c": 14.357}, "magnetic_order": "ferromagnetic, undecided", "vCPU_hours": 9.9, "longest_run": "Our DFT code, r²SCAN+D4 relaxation (12 atoms, 180 k-points, spin-polarised, 12 steps): 7.2 min on 16 vCPUs (AMD EPYC)"}, {"method": "r²SCAN+rVV10", "program": "our DFT code", "values": {"volume": 18.53, "a": 3.932, "c": 14.378}, "magnetic_order": "ferromagnetic, undecided", "vCPU_hours": 9.5, "longest_run": "Our DFT code, r²SCAN+rVV10 single point (24 atoms, 128 k-points, spin-polarised, light settings): 4.9 min on 16 vCPUs (AMD EPYC)"}, {"method": "SCAN", "program": "VASP 6.6.1", "notes": ["In our first four compounds of uranium, SCAN in VASP lay unusually far from r²SCAN, by 0.6 to 0.9 eV per U and 3 to 5% in volume. We haven't checked whether that comes from the functional or from its PAW file, which was made for PBE."], "values": {"volume": 17.65, "a": 3.89, "c": 13.995}, "magnetic_order": "antiferromagnetic"}], "hybrid functionals": [{"method": "B3LYP", "program": "Our DFT code and perhaps", "values": {"volume": 19.97, "a": 3.99, "c": 15.052}, "magnetic_order": "ferromagnetic", "vCPU_hours": 518, "longest_run": "Our DFT code, B3LYP relaxation, unfinished (24 atoms, 64 k-points, spin-polarised): 10 h on 32 vCPUs (Intel Xeon)"}, {"method": "HSE06", "program": "our DFT code", "values": {"volume": 18.89, "a": 3.933, "c": 14.657}, "magnetic_order": "antiferromagnetic", "vCPU_hours": 212, "longest_run": "Our DFT code, HSE06 relaxation (24 atoms, 64 k-points, spin-polarised, 5 steps): 1.9 h on 32 vCPUs (AMD EPYC)"}, {"method": "HSE06+D3", "program": "our DFT code", "values": {"volume": 17.87, "a": 3.868, "c": 14.328}, "magnetic_order": "ferromagnetic, undecided", "vCPU_hours": 53, "longest_run": "Our DFT code, HSE06+D3 relaxation (12 atoms, 100 k-points, spin-polarised, 6 steps): 50 min on 16 vCPUs (AMD EPYC)"}, {"method": "HSEsol", "program": "our DFT code", "values": {"volume": 18.38, "a": 3.895, "c": 14.537}, "magnetic_order": "antiferromagnetic", "vCPU_hours": 222, "longest_run": "Our DFT code, HSEsol relaxation (24 atoms, 64 k-points, spin-polarised, 6 steps): 2.4 h on 32 vCPUs (Intel Xeon)"}, {"method": "PBE0", "program": "our DFT code", "values": {"volume": 18.89, "a": 3.927, "c": 14.695}, "magnetic_order": "antiferromagnetic", "vCPU_hours": 399, "longest_run": "Our DFT code, PBE0 relaxation (24 atoms, 64 k-points, spin-polarised, 7 steps): 5.2 h on 32 vCPUs (Intel Xeon)"}, {"method": "r²SCAN0", "program": "our DFT code", "values": {"volume": 19.17, "a": 3.96, "c": 14.669}, "magnetic_order": "antiferromagnetic", "vCPU_hours": 211, "longest_run": "Our DFT code, r²SCAN0 relaxation (24 atoms, 64 k-points, spin-polarised, 6 steps): 2.0 h on 32 vCPUs (AMD EPYC)"}, {"method": "r²SCANh", "program": "our DFT code", "values": {"volume": 18.97, "a": 3.949, "c": 14.594}, "magnetic_order": "antiferromagnetic", "vCPU_hours": 170, "longest_run": "Our DFT code, r²SCANh relaxation (24 atoms, 64 k-points, spin-polarised, 5 steps): 2.2 h on 32 vCPUs (AMD EPYC)"}]}, "without_a_value": [{"methods": ["r²SCAN in ABINIT"], "why": "Our set-up doesn't run it."}, {"methods": ["r²SCAN-L in VASP"], "why": "It gave no result. The electrons did not reach self-consistency."}]}